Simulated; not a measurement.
{"series": "Core levels after a step on hydroxylated α-Al₂O₃(0001), with 15.3 bridging OH per nm²: ZrCp(NMe₂)₃ loses one NMe₂ after another, the first as it arrives from the gas", "what_changes": "the number of ligands already lost", "about": "These values are gathered from the members' own records, and the series may have further members that aren't given here. A pair of members is compared in the methods that have both. The methods disagree on it if two put it in opposite orders, each by more than any stated margin, and it's otherwise too close to tell if one is within that margin. Signs are counted likewise. A percentage is null where the mean size is within the margin. Agreement between methods doesn't show that they're right.", "quantities": [{"quantity": "Zr 3d5/2 binding energy from the clean face's vacuum level, in eV", "methods_and_checks": ["Plane-wave PAW DFT in VASP 6.6.1, as the difference of total energies with and without a core hole, corrected on a surface for the hole's periodic images. Each functional takes the same structure, which r²SCAN+rVV10 in our DFT code relaxed, mostly from a learned potential's proposal. Each element's binding energies are tied to one measured line, so the functionals' agreement on their size shows little, and it's their changes between members that test them. The runs have a frozen core, and on our test molecules r²SCAN's 2p shifts of Al, Si, P and S were on average 6 to 7% larger than all-electron PySCF's, by up to 0.6 eV, and some metals' were off by as large a share or more. A small shift whose initial- and final-state parts nearly cancel can be off by a larger one. A member with unlike atoms of an element gives the sort that its note names. Unless the quantity names an element, that atom can be of another element from one member to the next, as the one that binds comes first. Outside metals each face has its own zero, its vacuum level, so a change of binding energy between faces includes that of their potentials, and spectra wouldn't show it as it stands. Members can differ in their site and coverage, and their own records have the known errors."], "members": [{"member": "0", "note": "3d5/2 of Zr in C9H17N2Zr, bonded to 2 N and 5 C, and to 3 O of the surface; its sort is unchecked against measurements", "r²SCAN": 185.11, "HSE06": 185.09, "PBEsol": 184.79}, {"member": "1", "note": "3d5/2 of Zr in C7H11NZr, bonded to N and 5 C, and to 3 O of the surface; its sort is unchecked against measurements", "r²SCAN": 185.49, "HSE06": 185.48, "PBEsol": 185.15}], "agreement": {"margin": 0.1, "all methods": {"on_each_member's_sign": {"agree": 2, "disagree": 0}, "on_each_pair's_order": {"agree": 1, "disagree": 0}}, "HSE06 against r²SCAN": {"on_each_member's_sign": {"agree": 2, "disagree": 0}, "on_each_pair's_order": {"agree": 1, "disagree": 0}, "mean_difference": -0.015, "mean_absolute_difference_as_percent_of_the_mean_size": 0.0, "mean_absolute_difference_in_changes_between_members_as_percent_of_their_mean_size": 2.6}, "PBEsol against r²SCAN": {"on_each_member's_sign": {"agree": 2, "disagree": 0}, "on_each_pair's_order": {"agree": 1, "disagree": 0}, "mean_difference": -0.33, "mean_absolute_difference_as_percent_of_the_mean_size": 0.2, "mean_absolute_difference_in_changes_between_members_as_percent_of_their_mean_size": 5.3}}}, {"quantity": "N 1s binding energy from the clean face's vacuum level, in eV", "methods_and_checks": ["Plane-wave PAW DFT in VASP 6.6.1, as the difference of total energies with and without a core hole, corrected on a surface for the hole's periodic images. Each functional takes the same structure, which r²SCAN+rVV10 in our DFT code relaxed, mostly from a learned potential's proposal. Each element's binding energies are tied to one measured line, so the functionals' agreement on their size shows little, and it's their changes between members that test them. The runs have a frozen core, and on our test molecules r²SCAN's 2p shifts of Al, Si, P and S were on average 6 to 7% larger than all-electron PySCF's, by up to 0.6 eV, and some metals' were off by as large a share or more. A small shift whose initial- and final-state parts nearly cancel can be off by a larger one. A member with unlike atoms of an element gives the sort that its note names. Unless the quantity names an element, that atom can be of another element from one member to the next, as the one that binds comes first. Outside metals each face has its own zero, its vacuum level, so a change of binding energy between faces includes that of their potentials, and spectra wouldn't show it as it stands. Members can differ in their site and coverage, and their own records have the known errors."], "members": [{"member": "0", "note": "1s of N in C9H17N2Zr, bonded to 2 C and Zr; its sort is unchecked against measurements", "r²SCAN": 401.2, "HSE06": 401.22, "PBEsol": 401.4}, {"member": "1", "note": "1s of N in C7H11NZr, bonded to 2 C and Zr; its sort is unchecked against measurements", "r²SCAN": 401.52, "HSE06": 401.55, "PBEsol": 401.7}], "agreement": {"margin": 0.1, "all methods": {"on_each_member's_sign": {"agree": 2, "disagree": 0}, "on_each_pair's_order": {"agree": 1, "disagree": 0}}, "HSE06 against r²SCAN": {"on_each_member's_sign": {"agree": 2, "disagree": 0}, "on_each_pair's_order": {"agree": 1, "disagree": 0}, "mean_difference": 0.025, "mean_absolute_difference_as_percent_of_the_mean_size": 0.0, "mean_absolute_difference_in_changes_between_members_as_percent_of_their_mean_size": 3.1}, "PBEsol against r²SCAN": {"on_each_member's_sign": {"agree": 2, "disagree": 0}, "on_each_pair's_order": {"agree": 1, "disagree": 0}, "mean_difference": 0.19, "mean_absolute_difference_as_percent_of_the_mean_size": 0.0, "mean_absolute_difference_in_changes_between_members_as_percent_of_their_mean_size": 6.2}}}, {"quantity": "C 1s binding energy from the clean face's vacuum level, in eV", "methods_and_checks": ["Plane-wave PAW DFT in VASP 6.6.1, as the difference of total energies with and without a core hole, corrected on a surface for the hole's periodic images. Each functional takes the same structure, which r²SCAN+rVV10 in our DFT code relaxed, mostly from a learned potential's proposal. Each element's binding energies are tied to one measured line, so the functionals' agreement on their size shows little, and it's their changes between members that test them. The runs have a frozen core, and on our test molecules r²SCAN's 2p shifts of Al, Si, P and S were on average 6 to 7% larger than all-electron PySCF's, by up to 0.6 eV, and some metals' were off by as large a share or more. A small shift whose initial- and final-state parts nearly cancel can be off by a larger one. A member with unlike atoms of an element gives the sort that its note names. Unless the quantity names an element, that atom can be of another element from one member to the next, as the one that binds comes first. Outside metals each face has its own zero, its vacuum level, so a change of binding energy between faces includes that of their potentials, and spectra wouldn't show it as it stands. Members can differ in their site and coverage, and their own records have the known errors."], "members": [{"member": "0", "note": "1s of C in C9H17N2Zr, bonded to H, 2 C and Zr; its sort is unchecked against measurements", "r²SCAN": 288.25, "HSE06": 288.34, "PBEsol": 288.31}, {"member": "1", "note": "1s of C in C7H11NZr, bonded to H, 2 C and Zr; its sort is unchecked against measurements", "r²SCAN": 288.46, "HSE06": 288.58, "PBEsol": 288.52}], "agreement": {"margin": 0.1, "all methods": {"on_each_member's_sign": {"agree": 2, "disagree": 0}, "on_each_pair's_order": {"agree": 1, "disagree": 0}}, "HSE06 against r²SCAN": {"on_each_member's_sign": {"agree": 2, "disagree": 0}, "on_each_pair's_order": {"agree": 1, "disagree": 0}, "mean_difference": 0.105, "mean_absolute_difference_as_percent_of_the_mean_size": 0.0, "mean_absolute_difference_in_changes_between_members_as_percent_of_their_mean_size": 14.3}, "PBEsol against r²SCAN": {"on_each_member's_sign": {"agree": 2, "disagree": 0}, "on_each_pair's_order": {"agree": 1, "disagree": 0}, "mean_difference": 0.06, "mean_absolute_difference_as_percent_of_the_mean_size": 0.0, "mean_absolute_difference_in_changes_between_members_as_percent_of_their_mean_size": 0.0}}}, {"quantity": "shift from the substrate's own line, of a surface atom that the species has changed, in eV", "methods_and_checks": ["Plane-wave PAW DFT in VASP 6.6.1, as the difference of total energies with and without a core hole, corrected on a surface for the hole's periodic images. Each functional takes the same structure, which r²SCAN+rVV10 in our DFT code relaxed, mostly from a learned potential's proposal. Each element's binding energies are tied to one measured line, so the functionals' agreement on their size shows little, and it's their changes between members that test them. The runs have a frozen core, and on our test molecules r²SCAN's 2p shifts of Al, Si, P and S were on average 6 to 7% larger than all-electron PySCF's, by up to 0.6 eV, and some metals' were off by as large a share or more. A small shift whose initial- and final-state parts nearly cancel can be off by a larger one. A member with unlike atoms of an element gives the sort that its note names. Unless the quantity names an element, that atom can be of another element from one member to the next, as the one that binds comes first. Outside metals each face has its own zero, its vacuum level, so a change of binding energy between faces includes that of their potentials, and spectra wouldn't show it as it stands. Members can differ in their site and coverage, and their own records have the known errors."], "members": [{"member": "0", "note": "1s of surface O bonded to 2 Al, and to Zr of the species; its sort is unchecked against measurements", "r²SCAN": -0.88, "HSE06": -0.85, "PBEsol": -0.84}, {"member": "1", "note": "1s of surface O bonded to 2 Al, and to Zr of the species; its sort is unchecked against measurements", "r²SCAN": -0.29, "HSE06": -0.29, "PBEsol": -0.26}], "agreement": {"margin": 0.1, "all methods": {"on_each_member's_sign": {"agree": 2, "disagree": 0}, "on_each_pair's_order": {"agree": 1, "disagree": 0}}, "HSE06 against r²SCAN": {"on_each_member's_sign": {"agree": 2, "disagree": 0}, "on_each_pair's_order": {"agree": 1, "disagree": 0}, "mean_difference": 0.015, "mean_absolute_difference_as_percent_of_the_mean_size": 2.6, "mean_absolute_difference_in_changes_between_members_as_percent_of_their_mean_size": 5.1}, "PBEsol against r²SCAN": {"on_each_member's_sign": {"agree": 2, "disagree": 0}, "on_each_pair's_order": {"agree": 1, "disagree": 0}, "mean_difference": 0.035, "mean_absolute_difference_as_percent_of_the_mean_size": 6.0, "mean_absolute_difference_in_changes_between_members_as_percent_of_their_mean_size": 1.7}}}]}